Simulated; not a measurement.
{"step": "SiH4* → SiH3* + H*", "covered_by": "CH2CHCH2*, 7 in the cell, or 4.4 a nm²", "face": "MnP-type RhSi(011)", "about": "Part of a network of reactions for the thermal atomic layer deposition of RhSi on itself. The slab was cut from the crystal at rev-vdW-DF2's lattice (a = 5.570, b = 3.107, c = 6.393 Å), and is 7.0 Å thick, with its lowest 50% of atoms held and Si outermost. In rev-vdW-DF2 it had the lowest surface energy of 38 endings of 9 low-index faces that aren't polar, each in its smallest cell, at chemical potentials midway between those of the film's equilibria with its two neighbouring solids. In rev-vdW-DF2's tests of this slab with Cl, CO and an adatom, a finer k-mesh than the energies' moved an energy of adsorption by up to 0.02 eV (1.2%), and more held layers by 0.05 eV (3.8%), where the percentages are of those energies' mean size. The film is taken to be this form of the crystal, though it may grow in another, or be amorphous.", "method": "Plane-wave PAW DFT in our DFT code. rev-vdW-DF2 made the structures and vibrations, from starts that learned potentials proposed, and r²SCAN+rVV10, optB88-vdW and RPBE are single points on those structures. optB88-vdW is close kin to rev-vdW-DF2, so their agreement shows little. RPBE has no dispersion, so it binds large fragments too weakly, to the slab and to each other. A star marks what is adsorbed. Energies are electronic, with no zero-point energy unless they say so. PET-MAD ran with D3 dispersion. The slab is Rh48Si48, with its lowest 48 atoms held, in a cell of 1.58 nm² by 25 Å, with a dipole correction. Its k-mesh is 2×2 shifted for structures and 2×2 shifted for energies, which are extrapolated from a Gaussian smearing of 0.2 eV. Each energy had a search for lower electronic states. rev-vdW-DF2's also tested for a magnet, and the other methods have spin only where it found one. In a bond or a structure the slab's atoms are marked (s) and the layer's (l), and z is from the slab's highest atom under the layer alone. Atoms count as bonded within 1.22 times the sum of their covalent radii plus 0.1 Å, and hollows of different stacking aren't told apart. Wavenumbers are with the slab held still, so by the reduced mass the stretch of a bond to one of its atoms is too low, by up to about half where that atom is much the lighter. The layer is held still too, so the stretch of a heavy atom's bond to one of its light atoms can be several times too low. The layer's copies are spectators, and whatever the equation names is added to them. Every structure has that same count, which stay whole on the slab but are arranged anew, and its energy is taken against the layer alone, as its own search arranged it, which needn't be the lowest way. What is added can squeeze the spectators into the rest of a small cell, which can cost more than on a wide face at this coverage. Only a metal atom that is added, bare or in a complex, may bond to spectators, and not if one of its ligands is their like. Any other bond to one counts as another species, and so as another step. Whether such a layer would form, or last at a process's temperature, isn't tested here. Each reactant and product is at its lowest found, in a cell of its own with the whole layer. But SiH4* was sought by landing the free molecule, so a lower form may lie behind a barrier. A path may pass through such a form, and the values still count from the given one.", "the_layer_alone_in_rev-vdW-DF2": {"copies_by_their_bonds": {"C to 1 Si": 4, "C to 1 Rh (×2); C to 1 Si": 2, "C to 1 Rh; C to 1 Si (×2)": 1}}, "search": "The learned potential PET-MAD began 18 scans and 40 guesses with the bonds half made, tried tops in 96 further arrangements of the spectators, and refined the lowest. DFT tried 2 of its lowest paths, and a lower one may exist. Moves between sites, of the spectators too, are taken to be faster than the step.", "known_errors": ["Against 15 barriers of small molecules on Ru, Rh, Ir and NiAl, derived from measurements (three are those of functionals that match molecular beams, one of them RPBE), the mean absolute error was 0.41 eV (46% of the mean size) in rev-vdW-DF2, 0.50 (55%) in r²SCAN+rVV10, 0.35 (39%) in optB88-vdW and 0.16 (18%) in RPBE. On average rev-vdW-DF2 put the 7 from the gas 0.56 eV (77%) too low, the 5 splittings on the surface 0.29 eV (31%) too low and the 3 recombinations 0.28 eV (22%) too high. In rev-vdW-DF2, 29 differences between them of over 0.2 eV (0.87 on average) were 58% off, and 86% had the right sign. So rev-vdW-DF2 missed our pass mark (0.2 eV and 25%, with differences under 50% off and 85% right in sign). RPBE met it. Trends between faces are barely tested. No measured case had a halogen, a precursor or a large ligand, or was on Mo or a silicide.", "That check is of clean faces. Among spectators only two values were checked, water's binding among O on Ru and CO's barrier to burning among O on Rh (with 0.44 of a layer, against the measured 0.5), and the mean absolute error was 0.18 eV (20% of the mean size) in rev-vdW-DF2, 0.33 (37%) in r²SCAN+rVV10, 0.18 (21%) in optB88-vdW and 0.27 (30%) in RPBE. These are too few for a pass.", "A lower arrangement may exist. A fragment that is no step's reactant has seldom had such a start.", "Of 161 random states and tops on covered faces, a search twice as long from another seed found one lower by over 0.1 eV for 29 (18%), by 1.12 eV at most, and only a higher one for 25. It found one for 1 of the 2 that had none.", "In 14 random cases with no spin in the narrower cells, VASP's r²SCAN+rVV10 gave the saddles' heights over their two ends within 0.008 eV of this program's on average (1.0% of their mean size), and 0.04 eV at worst."], "outcome": "The top is a saddle that was converged on DFT's forces, with a negative curvature along its mode. DFT relaxations from its two sides gave the structures before and after it. Those could stop at 0.05 eV/Å, so either may be a shelf and no true minimum. The saddle's mode hardly changes the reacting Si–H distance, so it's mainly another motion, such as a turn, a slide or an approach to the slab.", "top_above_the_reactants_eV": {"covered": {"rev-vdW-DF2": 0.77, "r²SCAN+rVV10": 0.72, "optB88-vdW": 0.88, "RPBE": 1.49, "range": "0.77 eV, 80% of their mean size (0.16 eV without RPBE)"}, "clean": {"rev-vdW-DF2": 0.09, "r²SCAN+rVV10": 0.12, "optB88-vdW": 0.05, "RPBE": 0.05}}, "top_above_the_free_molecule_eV": {"covered": {"rev-vdW-DF2": 0.53, "r²SCAN+rVV10": 0.48, "optB88-vdW": 0.56, "RPBE": 1.57, "range": "1.09 eV, 139% of their mean size (0.08 eV without RPBE)", "signs": "agree"}, "clean": {"rev-vdW-DF2": -0.33, "r²SCAN+rVV10": -0.38, "optB88-vdW": -0.32, "RPBE": 0.19}}, "top_above_the_products_eV": {"covered": {"rev-vdW-DF2": 1.71, "r²SCAN+rVV10": 1.94, "optB88-vdW": 1.5, "RPBE": 1.49, "range": "0.45 eV, 27% of their mean size (0.44 eV without RPBE)"}, "clean": {"rev-vdW-DF2": 1.1, "r²SCAN+rVV10": 1.25, "optB88-vdW": 1.02, "RPBE": 1.0}}, "reaction_energy_eV": {"covered": {"rev-vdW-DF2": -0.94, "r²SCAN+rVV10": -1.22, "optB88-vdW": -0.62, "RPBE": 0.0, "range": "1.22 eV, 176% of their mean size (0.60 eV without RPBE)", "signs": "too near zero to tell"}, "clean": {"rev-vdW-DF2": -1.01, "r²SCAN+rVV10": -1.13, "optB88-vdW": -0.97, "RPBE": -0.95}}, "rise_of_the_top_from_the_clean_face_eV": {"rev-vdW-DF2": 0.86, "r²SCAN+rVV10": 0.86, "optB88-vdW": 0.88, "RPBE": 1.38, "range": "0.52 eV, 52% of their mean size (0.02 eV without RPBE)", "signs": "agree"}, "rates": {"about": "By transition-state theory, at kT/h over the highest in free energy of the top and the two sides, with no tunnelling, diffusion or count of equivalent paths. Where two fragments meet, a constant is per site, and is to be multiplied by both coverages. The adsorbate's atoms vibrate harmonically on a rigid slab, with imaginary modes and those under 50 cm⁻¹ raised to that, which understates the entropy of what is loosely bound. They leave out the layer's own vibrations and the entropy of its arrangements.", "°C": [200, 300, 400], "forward": {"rev-vdW-DF2_zero_point_change_to_the_top_eV": 0.02, "rev-vdW-DF2_prefactor_over_the_top_at_300_°C_per_s": "3.8e+10", "log10_rate_constant_per_s": {"rev-vdW-DF2": [2.2, 3.6, 4.6], "r²SCAN+rVV10": [2.7, 4.0, 5.0], "optB88-vdW": [1.0, 2.6, 3.8], "RPBE": [-5.5, -2.7, -0.8], "range": [8.2, 6.7, 5.8], "range_without_RPBE": [1.7, 1.4, 1.2]}}, "backward": {"rev-vdW-DF2_zero_point_change_to_the_top_eV": 0.03, "rev-vdW-DF2_prefactor_over_the_top_at_300_°C_per_s": "1.2e+13", "log10_rate_constant_per_s": {"rev-vdW-DF2": [-5.5, -2.2, 0.1], "r²SCAN+rVV10": [-8.0, -4.3, -1.7], "optB88-vdW": [-3.2, -0.4, 1.7], "RPBE": [-3.2, -0.3, 1.7], "range": [4.8, 4.0, 3.4], "range_without_RPBE": [4.8, 3.9, 3.4]}}, "from_the_gas": {"about": "Of an ideal gas that is trapped at every collision, and then either leaves or takes this step, on 15 sites a nm². It assumes a free way to where the path begins, which may be a ready hole in the layer, so the real chance may be orders of magnitude lower.", "collisions_per_site_and_s_at_10_Pa": [14000.0, 13000.0, 12000.0], "log10_chance_per_collision_if_the_way_in_is_free": {"rev-vdW-DF2": [-9.6, -8.5, -7.6], "r²SCAN+rVV10": [-9.1, -8.0, -7.2], "optB88-vdW": [-10.0, -8.8, -7.9], "RPBE": [-20.7, -17.6, -15.4], "range": [11.6, 9.6, 8.2], "range_without_RPBE": [0.9, 0.8, 0.7]}}}, "in_rev-vdW-DF2": {"apart": {"SiH4*": "it lies clear of the slab", "H*": "H to 1 Rh", "SiH3*": "Si to 2 Rh; H to 1 Rh"}, "along_the_path": {"before": {"eV_against_the_top_on_the_structures_mesh": -0.02, "parting_Si1–H2_Å": 1.55, "bonded": "H to 1 Rh"}, "top": {"eV_against_the_top_on_the_structures_mesh": 0.0, "parting_Si1–H2_Å": 1.58, "bonded": "Si to 1 Rh; H to 1 Rh"}, "after": {"eV_against_the_top_on_the_structures_mesh": -1.46, "parting_Si1–H2_Å": 3.38, "bonded": "Si to 2 Rh; H to 2 Rh; H to 1 Rh"}}, "at_the_top": {"bonds_to_the_slab_Å": {"Si1–Rh(s)": [2.98], "H2–Rh(s)": [1.78]}, "own_bonds_Å": {"Si1–H2": 1.58, "Si1–H3": 1.48, "Si1–H4": 1.47, "Si1–H5": 1.5}, "bader_charge_e": 0.02, "bader_charges_e": {"Si1": 2.52, "H2": -0.55, "H3": -0.65, "H4": -0.66, "H5": -0.64}, "work_function_eV": {"the_layer_alone": 4.34, "with_it": 4.27}, "wavenumbers_cm-1": "37 121 191 289 381 493 665 826 903 917 1204 1659 2091 2156 2297", "to_the_nearest_spectators_Å": ["H4–C(l) 2.35", "Si1–H(l) 2.56", "Si1–H(l) 2.92"], "structure_Å": "Si1 0.00 0.00 1.92; H2 0.63 1.13 1.02; H3 0.27 -1.35 1.35; H4 -1.42 0.05 2.31; H5 0.80 0.27 3.16; Rh(s) 0.17 1.45 -0.67; C(l) -3.07 1.62 1.74; H(l) 2.50 -0.50 2.07; H(l) 0.17 2.88 2.32"}}, "notes": ["SiH4* is bound differently on the clean face (Si to 1 Rh; H to 1 Rh), so the two faces' values are of unlike states."], "doubts": ["Some of these results are doubtful; see the notes after them."], "notes_on_the_results": {"doubts": ["In rev-vdW-DF2 1 of 5 starts of SiH3* on the clean face didn't stay as they were. The lowest of those became SiH2* + H*, 0.12 eV below the given state, which may be short-lived.", "On a rigid slab the saddle has no imaginary mode, so its lowest one is left out of the rates."]}, "run_times": ["a search for a fragment's layers with the learned potential PET-MAD (208 atoms): 9,397 s on 16 vCPUs (AMD EPYC).", "anneals by molecular dynamics, and relaxations with a learned potential, and not DFT (152 atoms): 125 s on one shared H100.", "relaxations with a learned potential, and not DFT (152 atoms): 3 s on one shared H100.", "rev-vdW-DF2 relaxation of a slab in our DFT code, 5 runs (152 atoms): 181 to 674 s each on 16 vCPUs (AMD EPYC, Intel Xeon).", "rev-vdW-DF2 single point on a slab in our DFT code, with a search for lower electronic states, 3 runs (152 to 157 atoms): 43 to 366 s each on 16 vCPUs (AMD EPYC).", "a search for a fragment's poses with the learned potential PET-MAD (101 atoms): 139 s on 16 vCPUs (AMD EPYC).", "a search for a step's saddles with the learned potential PET-MAD, 2 runs (101 to 157 atoms): 1,566 to 4,707 s each on 16 vCPUs (AMD EPYC).", "a search for a fragment's poses among spectators with the learned potential PET-MAD (157 atoms): 1,207 s on 16 vCPUs (Intel Xeon).", "rev-vdW-DF2 search for a saddle and its ends in our DFT code, with the learned potential PET-MAD choosing the steps (157 atoms): 5,557 s on 16 vCPUs (Intel Xeon).", "r²SCAN+rVV10 single point on a slab in our DFT code, with a search for lower electronic states, 2 runs (152 to 157 atoms): 252 to 390 s each on 16 vCPUs (AMD EPYC, Intel Xeon).", "optB88-vdW single point on a slab in our DFT code, with a search for lower electronic states, 2 runs (152 to 157 atoms): 60 to 68 s each on 16 vCPUs (AMD EPYC).", "RPBE single point on a slab in our DFT code, with a search for lower electronic states, 2 runs (152 to 157 atoms): 40 to 49 s each on 16 vCPUs (AMD EPYC).", "rev-vdW-DF2 force constants of an adsorbate by finite differences in our DFT code (157 atoms): 495 s on 16 vCPUs (AMD EPYC)."]}